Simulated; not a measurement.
{"formula": "Cs2Rh3S4", "space_group": "Fmmm", "property": "Bader charges", "method": {"name": "r²SCAN+rVV10, with Bader's analysis of the density", "program": "our DFT code", "known_error": "In our tests on over 100 crystals, our DFT code's and VASP's mean charges of an element differed by 0.01 e in the median, and by about 0.3 e at most, in perchlorates, where our DFT code's match a calculation with all the electrons."}, "notes": ["A Bader charge is not an oxidation state: in a salt it's usually smaller, and in an alloy it also counts how the atoms share the space.", "Our own script averages the atoms' charges, and gives any maximum of the density on a bond between two like atoms of a non-metal or metalloid to those atoms.", "The remaining notes are on the crystal's structure and ground state.", "r²SCAN+rVV10 can choose the wrong magnetic order, or give one to a crystal that really has none."], "caution": "The crystal's structure or ground state is in some doubt; see the notes after the results.", "values": {"mean_charges_e": {"Cs": 0.8, "Rh": 0.33, "S": -0.65}, "mean_basin_volumes_Å3": {"Cs": 34.6, "Rh": 18.4, "S": 25.4}}, "structure": {"cell": {"a": 6.035, "b": 10.325, "c": 14.508}, "sites": [["Cs", "8i", 0, 0, 0.3369], ["Rh", "4a", 0, 0, 0], ["Rh", "8e", 0.25, 0.25, 0], ["S", "16m", 0, 0.1674, 0.1076]], "relaxed_in": "r²SCAN+rVV10", "starting_structure": "a calculated one from the Alexandria database"}, "ground_state": {"method": "r²SCAN+rVV10", "program": "our DFT code", "energy_above_hull_meV_per_atom": 0, "magnetic_order": "antiferromagnetic", "kind_of_order_is_decided_in_this_method": false}, "notes_on_the_results": {"notes": ["The remaining notes are on the crystal's structure and ground state.", "The magnetic order is undecided, since the lowest states are too close to rank with confidence.", "Calculated moments can open a gap as narrow as this crystal's in one that is really a metal, as r²SCAN's do in TaSe₂, though a real gap may also be wider.", "The ground state leaves out spin–orbit coupling, which is strong on Rh, and can change or remove the moments, and with them the order and any gap."]}, "run_times": {"this_property": ["Our DFT code, r²SCAN+rVV10 single point with Bader charges (18 atoms, 96 k-points, spin-polarised): 50 s on 16 vCPUs (Intel Xeon)."]}}